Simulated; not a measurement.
{"material": "amorphous SiO₂/largely crystalline HfO₂ with an oxide layer of P", "family": "dipole layers between amorphous silica and largely crystalline hafnia", "design": {"dopant": "P", "codopant": null, "share": 50}, "added_cations_1e14_per_cm2": {"P": 7.26}, "method": "Learned potentials made this structure. NEP89 quenched the two films, and PET-MAD relaxed them, and then, with every mass set to 25 u, melted the middle of the stack at 5000 K, held it at 3200 K for 4.5 ps, cooled it to 1400 K in 9 ps and then to 100 K, and relaxed it. r²SCAN at 500 eV (PAW, Γ point, dipole correction) then relaxed it for up to 12 steps, towards 0.12 eV/Å. Atoms tagged 0 stayed where the potentials put them, and those tagged 2 moved as one body. The undoped stacks' and crystalline oxides' values were calculated beforehand in the DFT code, with the same PAW files. A threshold shift is the vacuum step of a blank, which is the same stack with a layer of HfO₂, less this stack's. In trials with P alone, no chain of bonds joined the silica to the hafnia in 3 of 16 cells. The shift of such a cell is that of two separate faces with the oxide between them, and not of a bonded gate stack.", "check_against_measurements": "This method missed its check: for six elements, differences between mean shifts were 0.32 V off, where 0.25 was allowed and predicting no change gives 0.44. That supports a large change's direction, and not its size. The other quantities are unchecked. No measured shift was compared for P.", "limits": "There is no silicon channel, gate metal or fixed charge, and the layer was put at the interface by hand. The potentials have no explicit long-range electrostatics. PET-MAD's energies favour large dipoles more than r²SCAN's do, so it probably exaggerates differences between layers. The slab's free faces can set its gap. The melt's height is fixed by an assumed volume for each oxide, which the added thickness mostly repeats.", "note": "This is one small glass. Its step scatters from glass to glass by 0.6 to 1.2 V, depending on the layer, so only the mean of many is a prediction. A state's shares are as the DFT code divides it among the atoms, and another division would give other shares.", "zero_of_the_shifts": "The blank only adds HfO₂ to HfO₂, which should shift nothing, yet its vacuum step lies 0.26 ± 0.05 V from that of the stack with no layer, for an unknown cause. So the zero of these shifts is unsure by about that much, and those from the blank were mostly more negative than the measured ones.", "threshold_shift_of_all_cells_V": {"mean": -0.386, "standard_error": 0.126, "cells": 123, "mean_from_the_stack_with_no_layer": -0.117}, "r2SCAN": {"vacuum_step_hafnia_less_silica_eV": -0.7, "slab_gap_eV": 3.892, "highest_filled_state_shares": {"O": 0.96, "Si": 0.0, "Hf": 0.04, "P": 0.0}, "lowest_empty_state_shares": {"O": 0.42, "Si": 0.0, "Hf": 0.57, "P": 0.01}, "threshold_shift_V": -0.048, "largest_force_left_eV_per_angstrom": 0.085, "dopants": {"P": {"effective_coordination_number": 3.89, "oxygen_bond_angstrom": 1.536, "share_of_its_oxygens_on_Si": 0.07, "share_of_its_oxygens_on_Hf": 0.75}}, "Si_O_Si_bridges": 47, "oxygens_on_one_Si": 2, "O_O_bonds": 0}, "structure_from_the_learned_potentials": {"cell_angstrom": [10.5, 10.5, 30.0], "elements": "O Si Si O Si Si O O O O O O O O Si Si O Si O O Si O Si O O O O O O O O O Si Si Si Si O Si O O O O O O O O O Si Si Si O O Si O Si Si Si O O Si O Si O O O O O O O O Si O O O O Hf O Hf Hf O O Hf O O Hf O O O O O O O O O Hf O O O O Hf Hf O Hf Hf Hf O O Hf O Hf O O Hf Hf Hf O Hf O Hf Hf O Hf O O O O O O O O O O O O Hf O O Hf O O Hf Hf O O O O O O O O P O O O O O O O O O P O P O P P P O P O P O", "tags": "0011110101001001111010101000011110000011100111111000010001011110000010012121122121112112222211121212122112222122222112121111111221211112222112121111111111111111111111111111", "positions_angstrom": [[3.792, 8.636, 7.497], [7.759, 6.128, 5.764], [9.613, 0.986, 9.133], [5.834, 9.261, 12.038], [10.485, 8.727, 8.78], [2.25, 9.478, 10.812], [2.529, 9.743, 5.568], [4.138, 5.106, 9.729], [0.84, 8.974, 7.371], [9.688, 7.31, 8.882], [9.82, 1.981, 7.9], [0.315, 0.647, 5.88], [1.029, 8.707, 10.054], [5.934, 2.507, 5.474], [5.158, 8.145, 8.238], [6.49, 0.179, 11.58], [7.564, 3.16, 11.795], [3.157, 1.07, 8.94], [6.367, 0.361, 9.972], [5.305, 6.587, 7.856], [8.911, 1.88, 11.948], [7.894, 6.068, 7.375], [5.109, 5.281, 11.03], [7.062, 10.428, 5.428], [6.448, 2.989, 9.495], [6.581, 5.103, 5.316], [7.075, 1.338, 7.626], [5.059, 8.904, 5.191], [7.426, 7.683, 5.355], [5.16, 8.241, 9.817], [3.215, 8.502, 11.654], [8.007, 0.465, 12.137], [7.508, 3.999, 10.205], [0.003, 4.905, 5.903], [1.467, 10.311, 6.653], [2.9, 5.617, 5.697], [6.392, 8.9, 7.496], [5.436, 4.038, 5.781], [1.814, 0.174, 11.848], [4.869, 6.644, 11.849], [8.764, 1.84, 10.224], [0.161, 3.307, 5.75], [8.515, 2.015, 5.577], [6.632, 5.316, 10.519], [6.758, 6.849, 13.751], [0.551, 0.783, 9.788], [0.094, 2.182, 11.88], [6.031, 2.874, 12.592], [6.106, 1.524, 8.873], [7.073, 1.446, 6.007], [10.377, 5.223, 7.502], [4.625, 1.343, 8.205], [3.629, 8.592, 5.861], [8.778, 4.678, 9.461], [6.535, 8.962, 5.857], [9.963, 1.967, 6.28], [4.356, 5.309, 8.121], [8.93, 2.266, 13.634], [9.2, 5.596, 5.182], [1.293, 1.48, 11.019], [3.254, 10.162, 9.73], [4.778, 8.194, 11.38], [9.312, 9.906, 8.811], [1.372, 5.433, 5.229], [4.016, 4.548, 5.11], [2.956, 5.472, 7.323], [5.168, 4.098, 7.397], [2.117, 0.875, 7.726], [6.092, 2.862, 14.215], [3.246, 7.139, 5.289], [9.157, 5.873, 8.355], [5.571, 1.397, 12.182], [4.236, 7.488, 24.89], [10.023, 1.404, 17.924], [0.739, 10.302, 24.845], [6.345, 8.424, 20.261], [4.9, 9.604, 19.788], [0.738, 3.683, 23.355], [4.239, 8.934, 23.368], [1.806, 2.928, 18.841], [5.99, 5.098, 22.873], [2.502, 4.499, 20.304], [6.598, 7.573, 16.004], [4.119, 3.885, 21.336], [4.237, 3.682, 23.357], [0.398, 1.262, 20.701], [9.96, 0.73, 15.362], [5.99, 10.348, 22.883], [0.737, 5.048, 24.83], [7.736, 10.302, 24.844], [7.74, 5.049, 24.83], [2.488, 5.096, 22.874], [7.813, 4.326, 21.084], [9.523, 7.032, 19.998], [10.233, 2.546, 19.411], [7.735, 2.244, 24.886], [9.94, 4.583, 18.841], [7.735, 7.489, 24.889], [6.141, 2.733, 19.752], [5.987, 6.344, 24.46], [4.304, 4.778, 17.042], [4.236, 2.242, 24.888], [0.738, 8.936, 23.37], [0.16, 10.247, 17.166], [8.913, 4.679, 17.05], [2.489, 2.568, 23.073], [9.488, 7.821, 23.078], [7.738, 8.935, 23.369], [9.487, 10.348, 22.888], [5.816, 4.607, 20.608], [5.987, 7.821, 23.077], [2.487, 10.349, 22.886], [9.487, 6.343, 24.46], [9.486, 1.101, 24.469], [2.487, 6.344, 24.46], [0.657, 8.972, 21.192], [4.981, 0.001, 17.991], [0.738, 2.244, 24.885], [9.625, 10.308, 20.789], [5.987, 1.097, 24.467], [9.528, 8.713, 16.303], [9.528, 5.278, 20.764], [3.087, 3.14, 16.722], [10.127, 6.266, 16.494], [0.614, 3.96, 21.086], [3.811, 1.516, 18.51], [8.088, 3.073, 18.25], [9.487, 2.569, 23.075], [4.242, 10.3, 24.842], [6.892, 8.36, 18.304], [4.239, 5.048, 24.83], [5.926, 6.549, 20.428], [9.948, 9.517, 18.942], [4.101, 9.171, 16.937], [0.724, 7.908, 19.526], [9.488, 5.096, 22.873], [5.986, 2.569, 23.074], [7.736, 3.683, 23.356], [2.488, 7.822, 23.078], [1.848, 6.293, 19.988], [2.798, 7.873, 16.229], [2.488, 1.099, 24.468], [7.862, 9.182, 21.226], [0.738, 7.488, 24.889], [9.218, 7.248, 14.33], [5.949, 3.382, 16.624], [9.672, 3.219, 15.831], [5.342, 1.042, 15.962], [1.509, 8.586, 17.692], [5.273, 5.495, 15.284], [7.315, 2.042, 19.098], [2.584, 2.113, 10.138], [8.034, 5.216, 15.19], [1.89, 0.952, 17.097], [7.69, 1.717, 15.717], [7.505, 5.968, 17.796], [4.172, 4.612, 19.035], [5.031, 4.02, 12.079], [6.87, 0.801, 18.332], [2.825, 6.01, 16.649], [6.188, 2.24, 15.664], [8.58, 5.48, 12.663], [6.528, 7.103, 17.511], [5.123, 6.637, 17.749], [8.203, 6.06, 13.94], [10.132, 7.518, 15.601], [5.648, 6.89, 14.872], [1.042, 7.856, 15.09], [2.623, 2.112, 17.743], [4.44, 7.747, 14.638], [9.158, 1.974, 15.114], [8.388, 1.579, 20.148]]}, "structure_after_r2SCAN": {"cell_angstrom": [10.5, 10.5, 30.0], "elements": "O Si Si O Si Si O O O O O O O O Si Si O Si O O Si O Si O O O O O O O O O Si Si Si Si O Si O O O O O O O O O Si Si Si O O Si O Si Si Si O O Si O Si O O O O O O O O Si O O O O Hf O Hf Hf O O Hf O O Hf O O O O O O O O O Hf O O O O Hf Hf O Hf Hf Hf O O Hf O Hf O O Hf Hf Hf O Hf O Hf Hf O Hf O O O O O O O O O O O O Hf O O Hf O O Hf Hf O O O O O O O O P O O O O O O O O O P O P O P P P O P O P O", "tags": "0011110101001001111010101000011110000011100111111000010001011110000010012121122121112112222211121212122112222122222112121111111221211112222112121111111111111111111111111111", "positions_angstrom": [[3.792, 8.636, 7.497], [7.759, 6.128, 5.764], [9.637, 0.987, 9.136], [5.856, 9.381, 12.028], [10.496, 8.725, 8.786], [2.264, 9.481, 10.809], [2.529, 9.743, 5.568], [4.13, 5.166, 9.735], [0.84, 8.974, 7.371], [9.694, 7.313, 8.872], [9.82, 1.981, 7.9], [0.315, 0.647, 5.88], [1.044, 8.703, 10.057], [5.934, 2.507, 5.474], [5.158, 8.145, 8.238], [6.535, 0.3, 11.623], [7.617, 3.303, 11.721], [3.167, 1.066, 8.929], [6.378, 0.465, 10.016], [5.305, 6.587, 7.856], [8.989, 1.985, 11.904], [7.894, 6.068, 7.375], [5.13, 5.38, 11.01], [7.062, 10.428, 5.428], [6.455, 3.045, 9.454], [6.581, 5.103, 5.316], [7.075, 1.338, 7.626], [5.059, 8.904, 5.191], [7.426, 7.683, 5.355], [5.194, 8.285, 9.812], [3.255, 8.53, 11.647], [8.056, 0.598, 12.175], [7.493, 4.075, 10.158], [0.003, 4.905, 5.903], [1.467, 10.311, 6.653], [2.9, 5.617, 5.697], [6.392, 8.9, 7.496], [5.436, 4.038, 5.781], [1.837, 0.191, 11.83], [4.96, 6.732, 11.864], [8.801, 1.864, 10.211], [0.161, 3.307, 5.75], [8.515, 2.015, 5.577], [6.634, 5.405, 10.438], [7.157, 7.291, 13.578], [0.58, 0.785, 9.775], [0.17, 2.251, 11.817], [6.124, 3.028, 12.566], [6.106, 1.568, 8.868], [7.073, 1.446, 6.007], [10.377, 5.223, 7.502], [4.625, 1.343, 8.205], [3.629, 8.592, 5.861], [8.798, 4.691, 9.45], [6.535, 8.962, 5.857], [9.963, 1.967, 6.28], [4.356, 5.309, 8.121], [9.036, 2.539, 13.519], [9.2, 5.596, 5.182], [1.339, 1.496, 10.988], [3.258, 10.162, 9.715], [4.832, 8.278, 11.382], [9.328, 9.909, 8.825], [1.372, 5.433, 5.229], [4.016, 4.548, 5.11], [2.956, 5.472, 7.323], [5.168, 4.098, 7.397], [2.117, 0.875, 7.726], [6.34, 3.175, 14.154], [3.246, 7.139, 5.289], [9.157, 5.873, 8.355], [5.651, 1.53, 12.258], [4.663, 8.039, 24.73], [10.437, 1.893, 17.756], [1.166, 10.853, 24.685], [6.776, 8.91, 20.138], [5.308, 10.068, 19.701], [1.165, 4.234, 23.195], [4.666, 9.485, 23.208], [2.212, 3.403, 18.672], [6.417, 5.648, 22.714], [2.92, 5.016, 20.171], [7.022, 8.054, 15.834], [4.543, 4.417, 21.182], [4.664, 4.233, 23.197], [0.813, 1.769, 20.546], [10.254, 1.118, 15.208], [6.417, 10.898, 22.724], [1.164, 5.599, 24.67], [8.163, 10.853, 24.684], [8.167, 5.6, 24.67], [2.915, 5.647, 22.714], [8.252, 4.827, 20.925], [9.962, 7.54, 19.844], [10.66, 3.036, 19.247], [8.162, 2.795, 24.726], [10.375, 5.073, 18.661], [8.162, 8.04, 24.729], [6.557, 3.256, 19.583], [6.414, 6.895, 24.3], [4.697, 5.254, 16.896], [4.663, 2.793, 24.728], [1.165, 9.487, 23.21], [0.536, 10.708, 17.0], [9.383, 5.144, 16.852], [2.916, 3.119, 22.913], [9.915, 8.372, 22.918], [8.165, 9.486, 23.209], [9.914, 10.899, 22.728], [6.248, 5.105, 20.466], [6.414, 8.372, 22.917], [2.914, 10.9, 22.726], [9.914, 6.894, 24.3], [9.913, 1.652, 24.309], [2.914, 6.895, 24.3], [1.082, 9.486, 21.026], [5.382, 0.433, 17.898], [1.165, 2.795, 24.725], [10.046, 10.811, 20.634], [6.414, 1.648, 24.307], [9.947, 9.092, 16.113], [9.962, 5.782, 20.596], [3.487, 3.609, 16.562], [10.631, 6.65, 16.199], [1.036, 4.468, 20.929], [4.187, 1.951, 18.353], [8.483, 3.57, 18.054], [9.914, 3.12, 22.915], [4.669, 10.851, 24.682], [7.277, 8.881, 18.145], [4.666, 5.599, 24.67], [6.414, 7.029, 20.238], [10.355, 10.012, 18.777], [4.535, 9.558, 16.864], [1.153, 8.422, 19.367], [9.915, 5.647, 22.713], [6.413, 3.12, 22.914], [8.163, 4.234, 23.196], [2.915, 8.373, 22.918], [2.272, 6.814, 19.836], [3.204, 8.376, 16.036], [2.914, 1.65, 24.308], [8.294, 9.696, 21.063], [1.165, 8.039, 24.729], [9.646, 7.643, 14.088], [6.298, 3.812, 16.529], [9.999, 3.618, 15.588], [5.66, 1.436, 15.914], [1.897, 9.079, 17.488], [5.689, 5.955, 15.135], [7.727, 2.552, 18.934], [2.622, 2.124, 10.116], [8.429, 5.666, 15.023], [2.268, 1.428, 16.916], [8.004, 2.121, 15.681], [8.129, 6.569, 17.597], [4.535, 5.111, 18.874], [5.072, 4.114, 12.043], [7.256, 1.295, 18.209], [3.265, 6.548, 16.524], [6.506, 2.631, 15.616], [8.892, 5.834, 12.476], [7.032, 7.593, 17.348], [5.695, 6.981, 17.612], [8.586, 6.469, 13.748], [10.57, 7.939, 15.36], [6.073, 7.348, 14.725], [1.463, 8.326, 14.843], [3.016, 2.576, 17.58], [4.867, 8.209, 14.476], [9.425, 2.348, 14.985], [8.803, 2.088, 19.978]]}, "run_times": ["melt and quench of 2 cells with the learned potential PET-MAD, 64 runs (172 atoms): 2,562 to 6,478 s each on 4 vCPUs (AMD EPYC, Intel Xeon).", "r²SCAN relaxation, 127 runs (172 atoms): 106 to 929 s each on 16 vCPUs (AMD EPYC, Intel Xeon).", "HSE06 single point, 4 runs (172 atoms): 365 to 768 s each on 16 vCPUs (AMD EPYC, Intel Xeon)."]}